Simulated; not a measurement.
{"formula": "LaY4", "space_group": "Cmmm", "property": "altermagnetism and spin splitting", "method": {"name": "r²SCAN", "program": "dft", "known_error": "Its classing of a given order agreed with a second analysis for all 137 antiferromagnets in our tests, so it is as sure as the calculated order and structure."}, "caution": "The crystal's structure or ground state is in some doubt; see the notes after the results.", "structure": {"cell": {"a": 5.568, "b": 17.131, "c": 3.6}, "sites": [["La", "2a", 0, 0, 0], ["Y", "4i", 0, 0.2007, 0], ["Y", "4j", 0, 0.3875, 0.5]], "relaxed_in": "r²SCAN", "starting_structure": "a calculated one from the Alexandria database"}, "values": {"is_altermagnet": false, "largest_spin_moment_within_a_sphere_μB": 0.21}, "ground_state": {"method": "r²SCAN", "program": "dft", "energy_above_hull_meV_per_atom": 53, "magnetic_order": "antiferromagnetic"}, "notes_on_the_results": {"notes": ["In the calculated order, spins are opposed in all of the Y1–Y1 pairs at 3.26 Å and in none at 3.60 Å. An element's sites are numbered as they come in the structure. The real crystal's pattern can be another.", "It isn't an altermagnet, since an inversion takes one spin's atoms to the other's, which makes the two spins' bands the same at every k-point. None of the orders that were searched is one.", "The remaining notes are on the crystal's structure and ground state.", "Another structure of this formula, one from Alexandria in space group R-3m, lies 7 meV per atom below the crystal.", "DFT often gives a metal weak moments that the real one lacks, so this one's may not be real."]}}